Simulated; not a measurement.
{"material": "monolayer ZrNCl on Pt(100)", "family": "contacts to monolayer semiconductors", "design": {"channel": "ZrNCl", "contact": "Pt", "face": "(100)"}, "system": "monolayer ZrNCl on Pt(100)", "channel": "ZrNCl", "contact": "Pt", "contact_structure": "fcc", "contact_face": "(100)", "method": "One unstrained sheet on a slab of the contact, relaxed in r²SCAN+rVV10 by our DFT code, with 0.1 eV of Gaussian smearing, from a structure that the learned potential PET-MAD had chosen and relaxed. The free sheet's HSE06 band edges, with spin–orbit shifts from r²SCAN in VASP, are placed by the electrostatic potential at the sheet's innermost atoms. The values are the cells' weighted mean.", "check_against_measurements": {"summary": "Against published spectra of 18 monolayers on clean conductors (such as those of Bruix et al.), hole barriers were 0.20 eV off (root mean square, and 0.64 at worst), and the change from one channel to another 0.13 eV off, while three monolayer transistors' electron barriers (Xing et al. and Liu et al.) were 0.16 to 0.63 eV under the calculated ones. The change from one contact to another is much less sure: in those spectra it was 0.23 eV off, no better than predicting no change (0.20), and in devices, mostly of thicker flakes that were calculated as one sheet, it was 0.34 eV off against 0.42, a gain that rests on one laboratory's series, with only 5 of 14 large calculated changes measured at half their size or more. One more measured contact gave no result, as its relaxation didn't settle. A later comparison, with one spectrum each of MoSSe, WSSe, PtTe₂, phosphorene, arsenene and PbI₂ (such as that of Sakano et al.), was worse: their hole barriers were 0.38 eV off (0.73 for phosphorene), and a change of channel 0.41 eV, against 0.73 for predicting none. Beyond those, only the dichalcogenides of Mo and W, PtSe₂, InSe and GaSe were compared. The other properties, the metallic compounds and most of the other contacts weren't.", "properties": {"electron barrier": {"bar": "missed, with an error of 0.23 eV in a change of contact in spectra, against 0.20 for predicting no change, though it met the bar in devices and, over all the spectra, for a change of channel", "least_change_taken_as_resolved": "0.45 eV"}, "hole barrier": {"bar": "missed, with an error of 0.23 eV in a change of contact in spectra, against 0.20 for predicting no change, though it met the bar in devices and, over all the spectra, for a change of channel", "least_change_taken_as_resolved": "0.45 eV"}}, "failed": {"a barrier's change between two contacts, against spectra": "an error in a change of 0.23 eV, against a bar of 0.40 and 0.20 for predicting no change, though it beat that against devices"}}, "limits": "This is an ideal, clean and static contact to an undoped sheet, unlike a metal that is evaporated straight onto one. The free sheet's edges are moved rigidly, which leaves out the contact's screening of the gap and the mixing of their states. Barriers read from transistors can be far lower. Only pure Fe, Co and Ni have spin, and no charge density wave is looked for, though a contact's free top layer can relax into one. The sheet can shift one thin slab's work function by up to about 0.3 eV.", "definitions": "The electron barrier is the sheet's conduction edge less the Fermi level, and the hole barrier the Fermi level less its valence edge. The spacing is between the two facing planes of atoms. The work of separation parts the two without letting either relax.", "free_sheet": {"structure": "β", "lattice_A": [3.604, 3.604], "ionisation_energy_eV": 7.379, "electron_affinity_eV": 4.498}, "values": {"electron_barrier_eV": 0.535, "hole_barrier_eV": 2.346, "work_function_of_slab_underside_eV": 5.812, "vacuum_level_change_on_adding_sheet_eV": -0.759, "rigid_work_of_separation_J_per_m2": 0.443, "spacing_between_outer_planes_A": 3.029}, "cells": [{"contact_thickness": "5 planes", "contact_strains": [0.0182, -0.0141], "area_A2": 123.71, "weight": 0.5, "values": {"electron_barrier_eV": 0.519, "hole_barrier_eV": 2.362, "work_function_of_slab_underside_eV": 5.803, "vacuum_level_change_on_adding_sheet_eV": -0.768, "rigid_work_of_separation_J_per_m2": 0.447, "spacing_between_outer_planes_A": 3.017}, "largest_force_eV_per_A": 0.025, "structure_from_learned_potential": {"cell_A": [[0.0, 6.242, 0.0], [-19.82, -3.121, 0.0], [0.0, 0.0, 31.035]], "symbols": ["Zr", "Zr", "N", "N", "Cl", "Cl", "Zr", "Zr", "N", "N", "Cl", "Cl", "Zr", "Zr", "N", "N", "Cl", "Cl", "Zr", "Zr", "N", "N", "Cl", "Cl", "Zr", "Zr", "N", "N", "Cl", "Cl", "Zr", "Zr", "N", "N", "Cl", "Cl", "Zr", "Zr", "N", "N", "Cl", "Cl", "Zr", "Zr", "N", "N", "Cl", "Cl", "Zr", "Zr", "N", "N", "Cl", "Cl", "Zr", "Zr", "N", "N", "Cl", "Cl", "Zr", "Zr", "N", "N", "Cl", "Cl", "Pt", "Pt", "Pt", "Pt", "Pt", "Pt", "Pt", "Pt", "Pt", "Pt", "Pt", "Pt", "Pt", "Pt", "Pt", "Pt", "Pt", "Pt", "Pt", "Pt", "Pt", "Pt", "Pt", "Pt", "Pt", "Pt", "Pt", "Pt", "Pt", "Pt", "Pt", "Pt", "Pt", "Pt", "Pt", "Pt", "Pt", "Pt", "Pt", "Pt", "Pt", "Pt", "Pt", "Pt", "Pt", "Pt", "Pt", "Pt", "Pt", "Pt", "Pt", "Pt", "Pt", "Pt", "Pt", "Pt", "Pt", "Pt", "Pt", "Pt", "Pt", "Pt", "Pt", "Pt", "Pt", "Pt", "Pt", "Pt", "Pt", "Pt", "Pt", "Pt", "Pt", "Pt", "Pt", "Pt", "Pt", "Pt", "Pt", "Pt"], "positions_A": [[-23.366, 3.135, 22.233], [-21.566, 4.175, 19.616], [-23.365, 3.134, 20.053], [-21.565, 4.175, 21.776], [-23.37, 5.214, 24.035], [-23.371, 5.202, 17.768], [-19.764, 3.133, 22.233], [-17.963, 4.171, 19.62], [-19.767, 3.13, 20.052], [-17.962, 4.171, 21.776], [-19.766, 5.214, 24.035], [-19.766, 5.214, 17.789], [-21.565, 6.256, 22.232], [-19.763, 7.292, 19.618], [-21.568, 6.256, 20.05], [-19.764, 7.292, 21.776], [-21.568, 8.335, 24.034], [-21.58, 8.333, 17.767], [-16.158, 3.134, 22.233], [-14.358, 4.175, 19.618], [-16.157, 3.134, 20.054], [-14.355, 4.174, 21.776], [-16.162, 5.213, 24.035], [-16.16, 5.217, 17.786], [-17.961, 6.254, 22.234], [-16.162, 7.295, 19.62], [-17.961, 6.252, 20.055], [-16.159, 7.294, 21.777], [-17.965, 8.334, 24.035], [-17.965, 8.335, 17.793], [-12.553, 3.134, 22.232], [-10.756, 4.175, 19.616], [-12.554, 3.132, 20.053], [-10.753, 4.174, 21.775], [-12.556, 5.214, 24.034], [-12.556, 5.217, 17.789], [-14.356, 6.256, 22.233], [-12.555, 7.294, 19.617], [-14.357, 6.257, 20.053], [-12.552, 7.293, 21.775], [-14.358, 8.335, 24.034], [-14.352, 8.341, 17.78], [-8.95, 3.137, 22.231], [-7.148, 4.177, 19.613], [-8.95, 3.139, 20.048], [-7.148, 4.176, 21.773], [-8.953, 5.215, 24.033], [-8.94, 5.221, 17.753], [-10.75, 6.256, 22.232], [-8.953, 7.301, 19.613], [-10.748, 6.253, 20.049], [-8.951, 7.298, 21.774], [-10.755, 8.335, 24.034], [-10.75, 8.334, 17.778], [-5.348, 3.134, 22.232], [-3.549, 4.176, 19.616], [-5.348, 3.13, 20.05], [-3.548, 4.174, 21.776], [-5.352, 5.214, 24.035], [-5.35, 5.214, 17.786], [-7.15, 6.257, 22.231], [-5.348, 7.293, 19.615], [-7.153, 6.258, 20.047], [-5.348, 7.293, 21.775], [-7.152, 8.336, 24.034], [-7.154, 8.349, 17.765], [-2.478, 5.066, 14.822], [-1.238, 2.537, 14.791], [0.006, -0.002, 14.786], [-4.951, 3.892, 14.789], [-3.712, 1.352, 14.822], [-7.433, 2.743, 14.822], [-6.193, 0.199, 14.786], [-11.147, 4.101, 14.782], [-9.906, 1.56, 14.803], [-8.667, -0.968, 14.84], [-13.621, 2.94, 14.808], [-12.387, 0.403, 14.791], [-16.105, 1.757, 14.787], [-14.859, -0.772, 14.798], [-18.577, 0.579, 14.793], [-17.344, -1.954, 14.792], [-1.858, 0.683, 12.871], [-0.619, 4.389, 12.871], [-19.201, -1.268, 12.871], [-4.336, -0.488, 12.871], [-3.097, 3.218, 12.871], [-6.813, 4.584, 12.871], [-5.574, 2.048, 12.871], [-10.529, -0.293, 12.871], [-9.291, 3.413, 12.871], [-8.052, 0.878, 12.871], [-13.007, -1.463, 12.871], [-11.768, 2.243, 12.871], [-15.484, 3.608, 12.871], [-14.246, 1.073, 12.871], [-17.962, 2.438, 12.871], [-16.723, -0.098, 12.871], [-1.239, 2.536, 10.897], [0.0, 0.0, 10.897], [-18.581, 0.585, 10.897], [-3.716, 1.365, 10.897], [-2.478, 5.071, 10.897], [-6.194, 0.195, 10.897], [-4.955, 3.901, 10.897], [-9.91, 1.56, 10.897], [-8.671, -0.975, 10.897], [-7.432, 2.731, 10.897], [-12.388, 0.39, 10.897], [-11.149, 4.096, 10.897], [-14.865, -0.78, 10.897], [-13.626, 2.926, 10.897], [-17.343, -1.95, 10.897], [-16.104, 1.756, 10.897], [-0.619, 4.389, 8.921], [-19.201, -1.268, 8.921], [-17.962, 2.438, 8.921], [-3.097, 3.218, 8.921], [-1.858, 0.683, 8.921], [-5.574, 2.048, 8.921], [-4.336, -0.488, 8.921], [-9.291, 3.413, 8.921], [-8.052, 0.878, 8.921], [-6.813, 4.584, 8.921], [-11.768, 2.243, 8.921], [-10.529, -0.293, 8.921], [-14.246, 1.073, 8.921], [-13.007, -1.463, 8.921], [-16.723, -0.098, 8.921], [-15.484, 3.608, 8.921], [0.0, 0.0, 7.0], [-18.581, 0.585, 7.0], [-17.343, -1.95, 7.0], [-2.478, 5.071, 7.0], [-1.239, 2.536, 7.0], [-4.955, 3.901, 7.0], [-3.716, 1.365, 7.0], [-8.671, -0.975, 7.0], [-7.432, 2.731, 7.0], [-6.194, 0.195, 7.0], [-11.149, 4.096, 7.0], [-9.91, 1.56, 7.0], [-13.626, 2.926, 7.0], [-12.388, 0.39, 7.0], [-16.104, 1.756, 7.0], [-14.865, -0.78, 7.0]]}, "structure_after_dft": {"cell_A": [[0.0, 6.242, 0.0], [-19.82, -3.121, 0.0], [0.0, 0.0, 31.035]], "symbols": ["Zr", "Zr", "N", "N", "Cl", "Cl", "Zr", "Zr", "N", "N", "Cl", "Cl", "Zr", "Zr", "N", "N", "Cl", "Cl", "Zr", "Zr", "N", "N", "Cl", "Cl", "Zr", "Zr", "N", "N", "Cl", "Cl", "Zr", "Zr", "N", "N", "Cl", "Cl", "Zr", "Zr", "N", "N", "Cl", "Cl", "Zr", "Zr", "N", "N", "Cl", "Cl", "Zr", "Zr", "N", "N", "Cl", "Cl", "Zr", "Zr", "N", "N", "Cl", "Cl", "Zr", "Zr", "N", "N", "Cl", "Cl", "Pt", "Pt", "Pt", "Pt", "Pt", "Pt", "Pt", "Pt", "Pt", "Pt", "Pt", "Pt", "Pt", "Pt", "Pt", "Pt", "Pt", "Pt", "Pt", "Pt", "Pt", "Pt", "Pt", "Pt", "Pt", "Pt", "Pt", "Pt", "Pt", "Pt", "Pt", "Pt", "Pt", "Pt", "Pt", "Pt", "Pt", "Pt", "Pt", "Pt", "Pt", "Pt", "Pt", "Pt", "Pt", "Pt", "Pt", "Pt", "Pt", "Pt", "Pt", "Pt", "Pt", "Pt", "Pt", "Pt", "Pt", "Pt", "Pt", "Pt", "Pt", "Pt", "Pt", "Pt", "Pt", "Pt", "Pt", "Pt", "Pt", "Pt", "Pt", "Pt", "Pt", "Pt", "Pt", "Pt", "Pt", "Pt", "Pt", "Pt"], "positions_A": [[-23.368, 3.134, 22.208], [-21.564, 4.173, 19.588], [-23.367, 3.133, 20.039], [-21.566, 4.173, 21.755], [-23.37, 5.215, 24.011], [-23.369, 5.204, 17.771], [-19.765, 3.13, 22.211], [-17.962, 4.169, 19.593], [-19.766, 3.128, 20.042], [-17.963, 4.169, 21.758], [-19.766, 5.211, 24.014], [-19.768, 5.211, 17.788], [-21.567, 6.253, 22.209], [-19.762, 7.29, 19.591], [-21.568, 6.253, 20.039], [-19.764, 7.29, 21.757], [-21.568, 8.333, 24.013], [-21.573, 8.331, 17.773], [-16.159, 3.132, 22.212], [-14.357, 4.174, 19.59], [-16.158, 3.132, 20.044], [-14.356, 4.174, 21.756], [-16.159, 5.211, 24.014], [-16.157, 5.213, 17.786], [-17.962, 6.25, 22.212], [-16.161, 7.293, 19.592], [-17.961, 6.249, 20.045], [-16.16, 7.292, 21.758], [-17.963, 8.331, 24.015], [-17.962, 8.329, 17.792], [-12.554, 3.135, 22.208], [-10.755, 4.178, 19.586], [-12.553, 3.135, 20.039], [-10.753, 4.178, 21.752], [-12.552, 5.216, 24.012], [-12.553, 5.22, 17.785], [-14.356, 6.254, 22.21], [-12.555, 7.296, 19.588], [-14.357, 6.256, 20.042], [-12.553, 7.296, 21.754], [-14.355, 8.334, 24.013], [-14.352, 8.342, 17.782], [-8.95, 3.139, 22.204], [-7.147, 4.179, 19.582], [-8.951, 3.142, 20.034], [-7.148, 4.179, 21.749], [-8.95, 5.219, 24.008], [-8.946, 5.222, 17.76], [-10.751, 6.258, 22.206], [-8.952, 7.302, 19.583], [-10.75, 6.258, 20.036], [-8.951, 7.302, 21.75], [-10.75, 8.339, 24.01], [-10.747, 8.337, 17.777], [-5.349, 3.136, 22.206], [-3.547, 4.175, 19.587], [-5.348, 3.134, 20.035], [-3.548, 4.174, 21.754], [-5.35, 5.217, 24.01], [-5.35, 5.213, 17.778], [-7.15, 6.259, 22.204], [-5.346, 7.296, 19.585], [-7.151, 6.26, 20.032], [-5.348, 7.296, 21.751], [-7.15, 8.34, 24.008], [-7.152, 8.346, 17.767], [-2.478, 5.069, 14.774], [-1.238, 2.536, 14.755], [0.004, 0.0, 14.751], [-4.952, 3.897, 14.754], [-3.714, 1.359, 14.775], [-7.434, 2.737, 14.774], [-6.193, 0.197, 14.751], [-11.15, 4.097, 14.749], [-9.909, 1.559, 14.763], [-8.67, -0.972, 14.786], [-13.625, 2.931, 14.766], [-12.389, 0.395, 14.756], [-16.106, 1.755, 14.752], [-14.862, -0.777, 14.758], [-18.58, 0.583, 14.757], [-17.345, -1.953, 14.757], [-1.858, 0.683, 12.841], [-0.619, 4.389, 12.841], [-19.201, -1.268, 12.841], [-4.336, -0.488, 12.841], [-3.097, 3.218, 12.841], [-6.813, 4.584, 12.841], [-5.574, 2.048, 12.841], [-10.529, -0.293, 12.841], [-9.291, 3.413, 12.841], [-8.052, 0.878, 12.841], [-13.007, -1.463, 12.841], [-11.768, 2.243, 12.841], [-15.484, 3.608, 12.841], [-14.246, 1.073, 12.841], [-17.962, 2.438, 12.841], [-16.723, -0.098, 12.841], [-1.239, 2.536, 10.905], [0.0, 0.0, 10.905], [-18.581, 0.585, 10.905], [-3.716, 1.365, 10.905], [-2.478, 5.071, 10.905], [-6.194, 0.195, 10.905], [-4.955, 3.901, 10.905], [-9.91, 1.56, 10.905], [-8.671, -0.975, 10.905], [-7.432, 2.731, 10.905], [-12.388, 0.39, 10.905], [-11.149, 4.096, 10.905], [-14.865, -0.78, 10.905], [-13.626, 2.926, 10.905], [-17.343, -1.95, 10.905], [-16.104, 1.756, 10.905], [-0.619, 4.389, 8.968], [-19.201, -1.268, 8.968], [-17.962, 2.438, 8.968], [-3.097, 3.218, 8.968], [-1.858, 0.683, 8.968], [-5.574, 2.048, 8.968], [-4.336, -0.488, 8.968], [-9.291, 3.413, 8.968], [-8.052, 0.878, 8.968], [-6.813, 4.584, 8.968], [-11.768, 2.243, 8.968], [-10.529, -0.293, 8.968], [-14.246, 1.073, 8.968], [-13.007, -1.463, 8.968], [-16.723, -0.098, 8.968], [-15.484, 3.608, 8.968], [0.0, 0.0, 7.056], [-18.581, 0.585, 7.056], [-17.343, -1.95, 7.056], [-2.478, 5.071, 7.056], [-1.239, 2.536, 7.056], [-4.955, 3.901, 7.056], [-3.716, 1.365, 7.056], [-8.671, -0.975, 7.056], [-7.432, 2.731, 7.056], [-6.194, 0.195, 7.056], [-11.149, 4.096, 7.056], [-9.91, 1.56, 7.056], [-13.626, 2.926, 7.056], [-12.388, 0.39, 7.056], [-16.104, 1.756, 7.056], [-14.865, -0.78, 7.056]]}}, {"contact_thickness": "6 planes", "contact_strains": [0.0182, -0.0141], "area_A2": 123.71, "weight": 0.5, "values": {"electron_barrier_eV": 0.552, "hole_barrier_eV": 2.33, "work_function_of_slab_underside_eV": 5.82, "vacuum_level_change_on_adding_sheet_eV": -0.751, "rigid_work_of_separation_J_per_m2": 0.44, "spacing_between_outer_planes_A": 3.041}, "largest_force_eV_per_A": 0.027, "structure_from_learned_potential": {"cell_A": [[0.0, 6.242, 0.0], [-19.82, -3.121, 0.0], [0.0, 0.0, 33.032]], "symbols": ["Zr", "Zr", "N", "N", "Cl", "Cl", "Zr", "Zr", "N", "N", "Cl", "Cl", "Zr", "Zr", "N", "N", "Cl", "Cl", "Zr", "Zr", "N", "N", "Cl", "Cl", "Zr", "Zr", "N", "N", "Cl", "Cl", "Zr", "Zr", "N", "N", "Cl", "Cl", "Zr", "Zr", "N", "N", "Cl", "Cl", "Zr", "Zr", "N", "N", "Cl", "Cl", "Zr", "Zr", "N", "N", "Cl", "Cl", "Zr", "Zr", "N", "N", "Cl", "Cl", "Zr", "Zr", "N", "N", "Cl", "Cl", "Pt", "Pt", "Pt", "Pt", "Pt", "Pt", "Pt", "Pt", "Pt", "Pt", "Pt", "Pt", "Pt", "Pt", "Pt", "Pt", "Pt", "Pt", "Pt", "Pt", "Pt", "Pt", "Pt", "Pt", "Pt", "Pt", "Pt", "Pt", "Pt", "Pt", "Pt", "Pt", "Pt", "Pt", "Pt", "Pt", "Pt", "Pt", "Pt", "Pt", "Pt", "Pt", "Pt", "Pt", "Pt", "Pt", "Pt", "Pt", "Pt", "Pt", "Pt", "Pt", "Pt", "Pt", "Pt", "Pt", "Pt", "Pt", "Pt", "Pt", "Pt", "Pt", "Pt", "Pt", "Pt", "Pt", "Pt", "Pt", "Pt", "Pt", "Pt", "Pt", "Pt", "Pt", "Pt", "Pt", "Pt", "Pt", "Pt", "Pt", "Pt", "Pt", "Pt", "Pt", "Pt", "Pt", "Pt", "Pt", "Pt", "Pt", "Pt", "Pt", "Pt", "Pt", "Pt", "Pt"], "positions_A": [[-32.475, 1.512, 24.226], [-30.674, 2.552, 21.608], [-32.475, 1.514, 22.043], [-30.674, 2.551, 23.768], [-32.479, 3.59, 26.029], [-32.468, 3.59, 19.75], [-28.875, 1.509, 24.227], [-27.075, 2.549, 21.613], [-28.875, 1.505, 22.045], [-27.075, 2.548, 23.772], [-28.878, 3.589, 26.03], [-28.876, 3.591, 19.782], [-30.676, 4.632, 24.226], [-28.873, 5.668, 21.611], [-30.679, 4.633, 22.042], [-28.875, 5.668, 23.77], [-30.678, 6.711, 26.029], [-30.682, 6.722, 19.758], [-25.272, 1.509, 24.229], [-23.47, 2.546, 21.614], [-25.274, 1.509, 22.048], [-23.47, 2.546, 23.772], [-25.275, 3.588, 26.031], [-25.283, 3.585, 19.766], [-27.072, 4.63, 24.229], [-25.272, 5.67, 21.613], [-27.071, 4.628, 22.05], [-25.271, 5.67, 23.772], [-27.077, 6.709, 26.031], [-27.076, 6.701, 19.77], [-21.667, 1.508, 24.23], [-19.868, 2.548, 21.616], [-21.667, 1.505, 22.052], [-19.865, 2.548, 23.774], [-21.67, 3.587, 26.032], [-21.67, 3.588, 19.789], [-23.47, 4.628, 24.229], [-21.669, 5.666, 21.616], [-23.473, 4.626, 22.049], [-21.668, 5.666, 23.773], [-23.472, 6.708, 26.031], [-23.472, 6.709, 19.785], [-18.061, 1.51, 24.229], [-16.26, 2.548, 21.612], [-18.062, 1.511, 22.05], [-16.257, 2.547, 23.771], [-18.063, 3.588, 26.03], [-18.057, 3.595, 19.774], [-19.863, 4.63, 24.229], [-18.064, 5.671, 21.614], [-19.863, 4.629, 22.05], [-18.061, 5.67, 23.772], [-19.867, 6.708, 26.031], [-19.866, 6.712, 19.784], [-14.456, 1.51, 24.227], [-12.659, 2.555, 21.608], [-14.454, 1.506, 22.045], [-12.657, 2.553, 23.769], [-14.46, 3.589, 26.03], [-14.459, 3.588, 19.776], [-16.259, 4.63, 24.228], [-14.461, 5.67, 21.611], [-16.26, 4.628, 22.049], [-14.458, 5.669, 23.77], [-16.262, 6.71, 26.03], [-16.263, 6.713, 19.783], [-2.475, 5.068, 16.78], [-1.241, 2.534, 16.778], [-0.003, 0.002, 16.774], [-4.956, 3.903, 16.781], [-3.712, 1.366, 16.774], [-7.43, 2.718, 16.801], [-6.196, 0.188, 16.807], [-11.15, 4.106, 16.814], [-9.911, 1.564, 16.777], [-8.669, -0.983, 16.774], [-13.624, 2.926, 16.787], [-12.385, 0.395, 16.825], [-16.105, 1.769, 16.783], [-14.866, -0.774, 16.77], [-18.578, 0.593, 16.786], [-17.339, -1.936, 16.799], [-1.858, 0.683, 14.859], [-0.619, 4.389, 14.859], [-19.201, -1.268, 14.859], [-4.336, -0.488, 14.859], [-3.097, 3.218, 14.859], [-6.813, 4.584, 14.859], [-5.574, 2.048, 14.859], [-10.529, -0.293, 14.859], [-9.291, 3.413, 14.859], [-8.052, 0.878, 14.859], [-13.007, -1.463, 14.859], [-11.768, 2.243, 14.859], [-15.484, 3.608, 14.859], [-14.246, 1.073, 14.859], [-17.962, 2.438, 14.859], [-16.723, -0.098, 14.859], [-1.239, 2.536, 12.882], [0.0, 0.0, 12.882], [-18.581, 0.585, 12.882], [-3.716, 1.365, 12.882], [-2.478, 5.071, 12.882], [-6.194, 0.195, 12.882], [-4.955, 3.901, 12.882], [-9.91, 1.56, 12.882], [-8.671, -0.975, 12.882], [-7.432, 2.731, 12.882], [-12.388, 0.39, 12.882], [-11.149, 4.096, 12.882], [-14.865, -0.78, 12.882], [-13.626, 2.926, 12.882], [-17.343, -1.95, 12.882], [-16.104, 1.756, 12.882], [-0.619, 4.389, 10.9], [-19.201, -1.268, 10.9], [-17.962, 2.438, 10.9], [-3.097, 3.218, 10.9], [-1.858, 0.683, 10.9], [-5.574, 2.048, 10.9], [-4.336, -0.488, 10.9], [-9.291, 3.413, 10.9], [-8.052, 0.878, 10.9], [-6.813, 4.584, 10.9], [-11.768, 2.243, 10.9], [-10.529, -0.293, 10.9], [-14.246, 1.073, 10.9], [-13.007, -1.463, 10.9], [-16.723, -0.098, 10.9], [-15.484, 3.608, 10.9], [0.0, 0.0, 8.919], [-18.581, 0.585, 8.919], [-17.343, -1.95, 8.919], [-2.478, 5.071, 8.919], [-1.239, 2.536, 8.919], [-4.955, 3.901, 8.919], [-3.716, 1.365, 8.919], [-8.671, -0.975, 8.919], [-7.432, 2.731, 8.919], [-6.194, 0.195, 8.919], [-11.149, 4.096, 8.919], [-9.91, 1.56, 8.919], [-13.626, 2.926, 8.919], [-12.388, 0.39, 8.919], [-16.104, 1.756, 8.919], [-14.865, -0.78, 8.919], [-19.201, -1.268, 7.0], [-17.962, 2.438, 7.0], [-16.723, -0.098, 7.0], [-1.858, 0.683, 7.0], [-0.619, 4.389, 7.0], [-4.336, -0.488, 7.0], [-3.097, 3.218, 7.0], [-8.052, 0.878, 7.0], [-6.813, 4.584, 7.0], [-5.574, 2.048, 7.0], [-10.529, -0.293, 7.0], [-9.291, 3.413, 7.0], [-13.007, -1.463, 7.0], [-11.768, 2.243, 7.0], [-15.484, 3.608, 7.0], [-14.246, 1.073, 7.0]]}, "structure_after_dft": {"cell_A": [[0.0, 6.242, 0.0], [-19.82, -3.121, 0.0], [0.0, 0.0, 33.032]], "symbols": ["Zr", "Zr", "N", "N", "Cl", "Cl", "Zr", "Zr", "N", "N", "Cl", "Cl", "Zr", "Zr", "N", "N", "Cl", "Cl", "Zr", "Zr", "N", "N", "Cl", "Cl", "Zr", "Zr", "N", "N", "Cl", "Cl", "Zr", "Zr", "N", "N", "Cl", "Cl", "Zr", "Zr", "N", "N", "Cl", "Cl", "Zr", "Zr", "N", "N", "Cl", "Cl", "Zr", "Zr", "N", "N", "Cl", "Cl", "Zr", "Zr", "N", "N", "Cl", "Cl", "Zr", "Zr", "N", "N", "Cl", "Cl", "Pt", "Pt", "Pt", "Pt", "Pt", "Pt", "Pt", "Pt", "Pt", "Pt", "Pt", "Pt", "Pt", "Pt", "Pt", "Pt", "Pt", "Pt", "Pt", "Pt", "Pt", "Pt", "Pt", "Pt", "Pt", "Pt", "Pt", "Pt", "Pt", "Pt", "Pt", "Pt", "Pt", "Pt", "Pt", "Pt", "Pt", "Pt", "Pt", "Pt", "Pt", "Pt", "Pt", "Pt", "Pt", "Pt", "Pt", "Pt", "Pt", "Pt", "Pt", "Pt", "Pt", "Pt", "Pt", "Pt", "Pt", "Pt", "Pt", "Pt", "Pt", "Pt", "Pt", "Pt", "Pt", "Pt", "Pt", "Pt", "Pt", "Pt", "Pt", "Pt", "Pt", "Pt", "Pt", "Pt", "Pt", "Pt", "Pt", "Pt", "Pt", "Pt", "Pt", "Pt", "Pt", "Pt", "Pt", "Pt", "Pt", "Pt", "Pt", "Pt", "Pt", "Pt", "Pt", "Pt"], "positions_A": [[-32.477, 1.514, 24.199], [-30.674, 2.553, 21.577], [-32.477, 1.516, 22.029], [-30.675, 2.554, 23.744], [-32.476, 3.594, 26.003], [-32.473, 3.594, 19.756], [-28.876, 1.51, 24.201], [-27.073, 2.548, 21.584], [-28.875, 1.508, 22.031], [-27.075, 2.548, 23.75], [-28.877, 3.591, 26.006], [-28.877, 3.588, 19.775], [-30.677, 4.633, 24.199], [-28.872, 5.67, 21.58], [-30.678, 4.635, 22.028], [-28.875, 5.67, 23.747], [-30.677, 6.714, 26.004], [-30.679, 6.72, 19.761], [-25.273, 1.506, 24.206], [-23.468, 2.543, 21.587], [-25.274, 1.506, 22.037], [-23.47, 2.544, 23.753], [-25.274, 3.586, 26.009], [-25.278, 3.584, 19.772], [-27.074, 4.628, 24.204], [-25.271, 5.668, 21.585], [-27.073, 4.628, 22.036], [-25.272, 5.668, 23.752], [-27.076, 6.709, 26.007], [-27.075, 6.7, 19.771], [-21.668, 1.504, 24.208], [-19.867, 2.547, 21.588], [-21.667, 1.503, 22.041], [-19.866, 2.546, 23.754], [-21.668, 3.585, 26.011], [-21.668, 3.584, 19.788], [-23.471, 4.625, 24.207], [-21.668, 5.664, 21.588], [-23.472, 4.624, 22.038], [-21.669, 5.664, 23.754], [-23.471, 6.706, 26.01], [-23.473, 6.707, 19.784], [-18.062, 1.509, 24.205], [-16.261, 2.55, 21.582], [-18.063, 1.51, 22.037], [-16.259, 2.55, 23.748], [-18.06, 3.588, 26.008], [-18.058, 3.596, 19.776], [-19.864, 4.627, 24.207], [-18.064, 5.67, 21.585], [-19.864, 4.627, 22.039], [-18.062, 5.67, 23.751], [-19.864, 6.707, 26.01], [-19.862, 6.709, 19.782], [-14.457, 1.512, 24.201], [-12.658, 2.556, 21.578], [-14.456, 1.511, 22.031], [-12.657, 2.555, 23.745], [-14.457, 3.592, 26.005], [-14.455, 3.591, 19.773], [-16.26, 4.631, 24.203], [-14.461, 5.673, 21.581], [-16.26, 4.631, 22.034], [-14.459, 5.673, 23.747], [-16.258, 6.712, 26.006], [-16.259, 6.716, 19.779], [-2.476, 5.07, 16.729], [-1.241, 2.534, 16.728], [-0.003, -0.001, 16.724], [-4.954, 3.901, 16.728], [-3.712, 1.366, 16.724], [-7.43, 2.723, 16.743], [-6.194, 0.191, 16.745], [-11.15, 4.103, 16.75], [-9.91, 1.564, 16.726], [-8.668, -0.98, 16.725], [-13.626, 2.923, 16.733], [-12.387, 0.392, 16.758], [-16.106, 1.762, 16.732], [-14.867, -0.778, 16.722], [-18.58, 0.588, 16.731], [-17.341, -1.944, 16.74], [-1.858, 0.683, 14.816], [-0.619, 4.389, 14.816], [-19.201, -1.268, 14.816], [-4.336, -0.488, 14.816], [-3.097, 3.218, 14.816], [-6.813, 4.584, 14.816], [-5.574, 2.048, 14.816], [-10.529, -0.293, 14.816], [-9.291, 3.413, 14.816], [-8.052, 0.878, 14.816], [-13.007, -1.463, 14.816], [-11.768, 2.243, 14.816], [-15.484, 3.608, 14.816], [-14.246, 1.073, 14.816], [-17.962, 2.438, 14.816], [-16.723, -0.098, 14.816], [-1.239, 2.536, 12.871], [0.0, 0.0, 12.871], [-18.581, 0.585, 12.871], [-3.716, 1.365, 12.871], [-2.478, 5.071, 12.871], [-6.194, 0.195, 12.871], [-4.955, 3.901, 12.871], [-9.91, 1.56, 12.871], [-8.671, -0.975, 12.871], [-7.432, 2.731, 12.871], [-12.388, 0.39, 12.871], [-11.149, 4.096, 12.871], [-14.865, -0.78, 12.871], [-13.626, 2.926, 12.871], [-17.343, -1.95, 12.871], [-16.104, 1.756, 12.871], [-0.619, 4.389, 10.921], [-19.201, -1.268, 10.921], [-17.962, 2.438, 10.921], [-3.097, 3.218, 10.921], [-1.858, 0.683, 10.921], [-5.574, 2.048, 10.921], [-4.336, -0.488, 10.921], [-9.291, 3.413, 10.921], [-8.052, 0.878, 10.921], [-6.813, 4.584, 10.921], [-11.768, 2.243, 10.921], [-10.529, -0.293, 10.921], [-14.246, 1.073, 10.921], [-13.007, -1.463, 10.921], [-16.723, -0.098, 10.921], [-15.484, 3.608, 10.921], [0.0, 0.0, 8.976], [-18.581, 0.585, 8.976], [-17.343, -1.95, 8.976], [-2.478, 5.071, 8.976], [-1.239, 2.536, 8.976], [-4.955, 3.901, 8.976], [-3.716, 1.365, 8.976], [-8.671, -0.975, 8.976], [-7.432, 2.731, 8.976], [-6.194, 0.195, 8.976], [-11.149, 4.096, 8.976], [-9.91, 1.56, 8.976], [-13.626, 2.926, 8.976], [-12.388, 0.39, 8.976], [-16.104, 1.756, 8.976], [-14.865, -0.78, 8.976], [-19.201, -1.268, 7.066], [-17.962, 2.438, 7.066], [-16.723, -0.098, 7.066], [-1.858, 0.683, 7.066], [-0.619, 4.389, 7.066], [-4.336, -0.488, 7.066], [-3.097, 3.218, 7.066], [-8.052, 0.878, 7.066], [-6.813, 4.584, 7.066], [-5.574, 2.048, 7.066], [-10.529, -0.293, 7.066], [-9.291, 3.413, 7.066], [-13.007, -1.463, 7.066], [-11.768, 2.243, 7.066], [-15.484, 3.608, 7.066], [-14.246, 1.073, 7.066]]}}], "run_times": ["starting structure from the learned potential PET-MAD, 2 runs (146 to 162 atoms): 63 to 67 s each on 16 vCPUs (AMD EPYC).", "r²SCAN+rVV10 relaxation in our DFT code, 2 runs (146 to 162 atoms): 1,736 to 1,757 s each on 60 vCPUs (Intel Xeon).", "r²SCAN+rVV10 single point in our DFT code, 2 runs (146 to 162 atoms): 361 to 510 s each on 60 vCPUs (Intel Xeon).", "r²SCAN+rVV10 single points on the whole and its two parts in our DFT code, 2 runs (146 to 162 atoms): 256 to 455 s each on 60 vCPUs (AMD EPYC, Intel Xeon)."]}